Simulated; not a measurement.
{"formula": "CeVO4", "space_group": "I4_1/amd", "property": "electric field gradients and quadrupole couplings", "method": {"name": "r²SCAN+U (U = 1 eV on Ce and 1 eV on V)", "program": "dft", "known_error": "In our tests on 74 crystals, none a known magnet or with a U, 83 quadrupole couplings lay typically 10% from the measured ones, but small ones can be far off, and in four salts with nearly degenerate d orbitals Fe's Mössbauer splittings were mostly 1.6 to 3 times too large."}, "notes": ["The gradients are for atoms at rest. Vzz is the tensor's principal value of largest size. A coupling is the size of eQVzz/h, for the isotope's tabulated quadrupole moment Q (Stone, IAEA, INDC(NDS)-0833, 2021).", "Spin–orbit coupling is left out, which can move the gradients at and beside Ce. In our tests it moved some heavy elements' by next to nothing, and Bi's in Bi₂Se₃ by over half.", "The gradients are those of the magnetic state, whose order, uneven filling of the orbitals or slight distortion can give a site a gradient or an asymmetry that the structure's symmetry forbids. Where it makes a site's atoms differ, the largest is given. An NQR line leaves out the hyperfine field of that order, which would split it.", "The remaining notes are on the crystal's structure and ground state.", "In our tests on UO₂, CeO₂ and CeF₃, the gap in r²SCAN+U was about 1 to 3 eV too narrow (against the measured gaps in Chen and Kaltsoyannis, J. Phys. Chem. C 126, 11426, 2022; Lukens et al., Chemical Science, 2023; and Itoh et al., Journal of Luminescence, 2009).", "r²SCAN+U can choose the wrong magnetic order, or give one to a crystal that really has none."], "caution": "The crystal's structure or ground state is in some doubt; see the notes after the results.", "structure": {"origin_choice": 2, "cell": {"a": 7.409, "c": 6.483}, "sites": [["Ce", "4a", 0, 0.75, 0.125], ["V", "4b", 0, 0.25, 0.375], ["O", "16h", 0, 0.0718, 0.2065]], "relaxed_in": "r²SCAN+U (U = 1 eV on Ce and 1 eV on V)", "starting_structure": "a measured one from the Crystallography Open Database"}, "values": {"sites": {"Ce": {"Vzz_1e21_V_per_m2": null}, "V": {"Vzz_1e21_V_per_m2": -4.93, "asymmetry": 0.0, "Vzz_axis": "along c", "isotope": "51V", "quadrupole_coupling_size_MHz": 6.19, "highest_NQR_line_MHz": 1.33}, "O": {"Vzz_1e21_V_per_m2": 1.97, "asymmetry": 0.52, "isotope": "17O", "quadrupole_coupling_size_MHz": 1.22, "highest_NQR_line_MHz": 0.348}}}, "ground_state": {"method": "r²SCAN+U", "program": "dft", "energy_above_hull_meV_per_atom": 0, "magnetic_order": "antiferromagnetic", "kind_of_order_is_decided_in_this_method": false}, "notes_on_the_results": {"notes": ["In 10²¹ V/m², Vzz comes out as +0.89 (asymmetry 0.00) at Ce. That isn't given as a value, since the f shell may be partly filled, and this calculation can't be relied on for which of its orbitals are filled.", "By Löwdin's projections, V's d orbitals hold 3.25 electrons, and dxy + dx²−y² − (dxz + dyz)/2 − dz² is −0.05, with z along the axis of Vzz. These counts move charge from anions to cations, so they compare only between sites with like neighbours, and to about 0.03 electron. A positive imbalance makes Vzz more positive, but uneven p orbitals, which aren't counted, often outweigh it.", "The remaining notes are on the crystal's structure and ground state.", "The magnetic order is undecided, since the lowest states are too close to rank with confidence.", "The gap depends on the order: in r²SCAN+U and on the same k-points, another state, with a net moment of 1.0 μB per formula unit, has a gap that is 0.06 eV narrower.", "The electrons with a U may settle in several states, and this is the lowest that a search found in this cell."]}, "run_times": {"this_property": ["r²SCAN+U single point with electric field gradients (12 atoms, 6×6×6 k-mesh, spin-polarised): 75 s on 4 vCPUs (AMD EPYC).", "r²SCAN+U single point (12 atoms, 6×6×6 k-mesh, spin-polarised): 62 s on 4 vCPUs (AMD EPYC).", "Together these used 9.1 vCPU-minutes."]}}